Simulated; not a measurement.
{"formula": "Ru5Si3", "space_group": "P6_3/mcm", "property": "relaxed structure and formation energy", "method": {"name": "r²SCAN", "program": "dft", "known_error": "On alloys and other crystals with few anions or none in our tests, it missed measured formation enthalpies by 0.05 eV per atom and volumes by 1.5% on average. Its competing phases and elements may have used any of our builds. Put on one zero, their energies agreed within 0.13 meV per atom in nine of ten, but about one magnetic run in fifty ended in another state."}, "notes": ["A learned potential took the relaxation's first steps, and DFT finished it. No distortion of lower symmetry was looked for, except any that an order of spins or orbitals brings, so the crystal may be unstable against one.", "The hull is built from a list of measured and predicted phases of these elements, in the same method. Most of those were relaxed by a learned potential and then loosely by DFT, which in a few left the potential's cell as it was.", "In our tests the cohesive energies of 22 transition metals missed by 0.4 eV per atom on average, and a compound carries its elements' errors in proportion.", "The states at the Fermi level are averaged over about 0.1 eV.", "A label such as Ru1 counts that element's sites, in the structure's order.", "The formation energy is relative to hcp Ru and diamond Si."], "structure": {"cell": {"a": 6.847, "c": 5.187}, "sites": [["Ru", "4d", "1/3", "2/3", 0], ["Ru", "6g", 0.2512, 0, 0.25], ["Si", "6g", 0.6031, 0, 0.25]], "relaxed_in": "r²SCAN", "before_relaxation": {"source": "a calculated one from the Alexandria database", "space_group": "P6_3/mcm", "cell": {"a": 6.886, "c": 5.251}, "sites": [["Ru", "4d", "1/3", "2/3", 0], ["Ru", "6g", 0.2487, 0, 0.25], ["Si", "6g", 0.6025, 0, 0.25]]}}, "values": {"formation_energy_eV_per_atom": -0.427, "energy_above_hull_meV_per_atom": 68, "cohesive_energy_eV_per_atom": 6.11, "band_gap_eV": 0.0, "states_at_fermi_level_per_eV_per_atom": 0.54, "unenhanced_sommerfeld_coefficient_mJ_per_K2_per_mol_of_atoms": 1.27, "density_g_per_cm3": 9.3, "volume_Å3_per_atom": 13.16, "magnetic_order": "none", "dimensions_of_bonding": 3, "is_polar": false, "nearest_neighbours_Å": {"Ru–Si": 2.38}, "neighbours": {"Ru1": "6 Si at 2.47 Å and 8 Ru (2 at 2.59 and 6 at 2.91 Å)", "Ru2": "5 Si (2 at 2.38, 1 at 2.41 and 2 at 2.78 Å) and 10 Ru (4 at 2.91, 2 at 2.98 and 4 at 3.11 Å)", "Si": "9 Ru (7 at 2.38 to 2.47 and 2 at 2.78 Å)"}, "shortest_distances_of_other_pairs_Å": {"Si–Si": 2.95}, "lowest_mixture_of_other_formulas": [{"formula": "RuSi", "space_group": "P2_13", "share_of_atoms": 0.75, "formation_energy_eV_per_atom": -0.66, "structure_is_from": "the Materials Project"}, {"formula": "Ru", "share_of_atoms": 0.25}], "energy_above_that_mixture_meV_per_atom": 68}, "notes_on_the_results": {"notes": ["Another structure of this formula, one from the Materials Project in space group Pbam, lies 30 meV per atom below the crystal. That structure has a formation energy of −0.457 eV per atom and 12.9 Å³ per atom, and is listed with 16 atoms in its primitive cell. On its own mesh of k-points, that structure's gap is zero in r²SCAN. The Materials Project or the COD lists a sample in that space group.", "The relaxed crystal is itself among the listed phases, one built by analogy with a form of Fe₅Si₃.", "No lower state came from starting with parallel or opposed spins."]}, "run_times": {"relaxation_and_ground_state": ["The learned potential PET-MAD, first guess at the structure, which DFT may not use (16 atoms): 28 s on 4 vCPUs (AMD EPYC).", "r²SCAN single point, 8 runs (16 atoms): from 6 s (175 k-points, light settings) to 22 s (175 k-points, spin-polarised, light settings) on 4 vCPUs (AMD EPYC), summing to 1.9 min.", "r²SCAN single point, 4 runs (spin-polarised, light settings): from 9 s (16 atoms, 175 k-points) to 28 s (32 atoms, 126 k-points) on 16 vCPUs (AMD EPYC), summing to 78 s.", "r²SCAN relaxation (16 atoms, 252 k-points, 6 steps): 10 s on 16 vCPUs (AMD EPYC).", "r²SCAN single point with band energies (16 atoms, 288 k-points, bands at 116 k-points): 12 s on 16 vCPUs (AMD EPYC).", "Together these used 36 vCPU-minutes."]}}